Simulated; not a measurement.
{"material": "amorphous SiO₂/largely crystalline HfO₂ with an oxide layer of 50% Hg and 50% La", "family": "dipole layers between amorphous silica and largely crystalline hafnia", "design": {"dopant": "La", "codopant": "Hg", "share": 50}, "added_cations_1e14_per_cm2": {"Hg": 3.63, "La": 3.63}, "method": "Learned potentials made this structure. NEP89 quenched the two films, and PET-MAD relaxed them, and then, with every mass set to 25 u, melted the middle of the stack at 5000 K, held it at 3200 K for 4.5 ps, cooled it to 1400 K in 9 ps and then to 100 K, and relaxed it. r²SCAN at 500 eV (PAW, Γ point, dipole correction) then relaxed it for up to 12 steps, towards 0.12 eV/Å. Atoms tagged 0 stayed where the potentials put them, and those tagged 2 moved as one body. The undoped stacks' and crystalline oxides' values were calculated beforehand in the DFT code, with the same PAW files. A threshold shift is the vacuum step of a blank, which is the same stack with a layer of HfO₂, less this stack's.", "check_against_measurements": "This method missed its check: for six elements, differences between mean shifts were 0.32 V off, where 0.25 was allowed and predicting no change gives 0.44. That supports a large change's direction, and not its size. The other quantities are unchecked. No measured shift was compared for Hg.", "limits": "There is no silicon channel, gate metal or fixed charge, and the layer was put at the interface by hand. The potentials have no explicit long-range electrostatics. PET-MAD's energies favour large dipoles more than r²SCAN's do, so it probably exaggerates differences between layers. The slab's free faces can set its gap. The melt's height is fixed by an assumed volume for each oxide, which the added thickness mostly repeats.", "note": "This is one small glass. Its step scatters from glass to glass by 0.6 to 1.2 V, depending on the layer, so only the mean of many is a prediction. A state's shares are as the DFT code divides it among the atoms, and another division would give other shares.", "zero_of_the_shifts": "The blank only adds HfO₂ to HfO₂, which should shift nothing, yet its vacuum step lies 0.26 ± 0.05 V from that of the stack with no layer, for an unknown cause. So the zero of these shifts is unsure by about that much, and those from the blank were mostly more negative than the measured ones.", "r2SCAN": {"vacuum_step_hafnia_less_silica_eV": -1.318, "slab_gap_eV": 2.899, "highest_filled_state_shares": {"O": 0.8, "Si": 0.0, "Hf": 0.03, "Hg": 0.16, "La": 0.01}, "lowest_empty_state_shares": {"O": 0.83, "Si": 0.0, "Hf": 0.09, "Hg": 0.05, "La": 0.03}, "threshold_shift_V": -0.327, "largest_force_left_eV_per_angstrom": 1.811, "dopants": {"Hg": {"effective_coordination_number": 2.09, "oxygen_bond_angstrom": 2.178, "share_of_its_oxygens_on_Si": 0.44, "share_of_its_oxygens_on_Hf": 0.56}, "La": {"effective_coordination_number": 6.21, "oxygen_bond_angstrom": 2.473, "share_of_its_oxygens_on_Si": 0.38, "share_of_its_oxygens_on_Hf": 0.69}}, "Si_O_Si_bridges": 44, "oxygens_on_one_Si": 9, "O_O_bonds": 1}, "structure_from_the_learned_potentials": {"cell_angstrom": [10.5, 10.5, 29.0], "elements": "O Si Si O O Si Si O O Si O O Si O O O O O Si O O O O O O O O O Si O O Si O O O Si Si O O O Si O O O Si O O Si O O Si Si Si O Si O O O O Si O O Si Si Si O Si Si O O O O O O Hf O Hf Hf O O O O Hf Hf O Hf O O O O O O Hf Hf O O Hf Hf O O Hf O O Hf Hf O O O O Hf Hf O O Hf O O Hf O O O O O Hf O O Hf O Hf O Hf O O O O Hf O O O Hf O O O O Hf Hg O O O O O Hg O La La La O Hg Hg La O O O", "tags": "011101000001011010001111010101010000000011110111101000111001010111011001112211222121221112221211221122122221111211211122121212111222221211221121111111111111111111", "positions_angstrom": [[0.079, 10.281, 7.669], [8.527, 2.124, 10.666], [6.835, 5.753, 10.923], [1.094, 3.596, 9.847], [1.404, 2.57, 7.465], [7.195, 3.49, 9.046], [5.028, 10.358, 7.033], [2.867, 2.865, 5.355], [10.083, 4.404, 7.688], [9.795, 4.608, 6.077], [2.537, 8.238, 8.437], [8.708, 3.562, 9.697], [1.362, 2.436, 5.843], [8.762, 8.485, 12.204], [4.367, 10.069, 11.186], [9.0, 10.304, 5.51], [7.842, 6.92, 10.365], [5.268, 10.115, 8.612], [1.043, 3.939, 8.265], [8.203, 4.44, 5.726], [8.98, 9.135, 9.442], [5.428, 6.222, 11.589], [1.656, 1.38, 11.178], [1.084, 8.804, 10.37], [4.459, 1.349, 6.729], [10.282, 0.656, 13.04], [0.972, 0.906, 5.453], [4.84, 7.879, 9.751], [0.024, 10.211, 6.031], [3.668, 3.05, 10.475], [4.045, 9.175, 6.5], [8.939, 1.591, 13.009], [6.815, 3.069, 7.509], [0.403, 8.743, 5.51], [2.076, 5.134, 7.87], [9.358, 0.05, 8.721], [3.682, 5.298, 8.092], [0.218, 3.483, 5.316], [10.279, 6.094, 5.627], [7.656, 1.917, 5.39], [4.18, 6.76, 10.692], [1.94, 9.668, 12.677], [0.644, 7.453, 12.708], [8.216, 1.95, 14.386], [0.621, 7.326, 6.25], [3.758, 5.576, 9.684], [7.624, 5.06, 12.16], [5.286, 9.384, 10.066], [6.778, 9.34, 10.654], [2.228, 7.192, 6.04], [1.675, 8.295, 11.813], [4.264, 2.882, 6.201], [7.805, 0.562, 6.255], [8.265, 0.832, 7.8], [1.339, 0.656, 12.585], [6.894, 2.177, 9.985], [6.48, 4.835, 9.598], [6.435, 10.212, 6.251], [4.238, 3.925, 7.458], [2.136, 3.194, 13.818], [4.31, 6.599, 7.338], [0.873, 6.348, 10.022], [3.308, 7.849, 7.048], [2.154, 2.903, 10.891], [1.136, 7.681, 9.15], [9.584, 1.127, 9.895], [7.058, 3.302, 5.938], [8.147, 8.515, 10.72], [3.027, 7.383, 11.628], [5.545, 3.432, 5.321], [0.199, 7.421, 7.835], [9.403, 2.855, 11.992], [9.34, 7.398, 20.094], [3.627, 8.854, 18.211], [4.088, 3.736, 22.158], [0.206, 3.739, 23.632], [0.055, 8.966, 19.486], [2.165, 7.578, 16.821], [5.504, 5.491, 21.675], [2.974, 5.486, 21.87], [2.648, 0.235, 23.68], [10.266, 4.675, 17.612], [6.752, 1.986, 23.258], [9.764, 5.612, 19.282], [8.225, 5.487, 21.87], [6.753, 8.985, 23.258], [6.451, 0.265, 19.003], [4.912, 7.126, 20.019], [9.749, 9.401, 17.77], [7.897, 7.235, 23.682], [5.457, 3.739, 23.63], [5.501, 1.989, 21.673], [0.192, 5.279, 15.732], [1.503, 8.984, 23.26], [7.84, 5.52, 18.678], [9.563, 3.832, 20.084], [1.503, 5.485, 23.26], [4.09, 7.237, 22.159], [1.486, 10.428, 19.382], [8.543, 4.627, 15.765], [1.503, 1.986, 23.258], [0.207, 0.239, 23.631], [2.334, 9.671, 16.19], [9.34, 3.736, 22.158], [9.339, 7.238, 22.158], [0.206, 7.241, 23.634], [0.252, 1.99, 21.674], [6.728, 3.344, 19.148], [6.36, 8.42, 17.679], [5.769, 7.017, 16.3], [5.852, 5.278, 19.582], [2.975, 8.985, 21.87], [4.072, 1.851, 17.936], [7.558, 5.416, 14.236], [7.898, 0.235, 23.681], [0.44, 7.35, 15.604], [9.547, 8.002, 14.038], [4.427, 3.833, 20.021], [2.648, 7.233, 23.683], [2.974, 1.988, 21.869], [4.026, 7.574, 15.814], [8.224, 8.987, 21.87], [7.857, 3.618, 17.425], [2.649, 3.736, 23.684], [9.416, 0.138, 20.094], [9.338, 0.237, 22.157], [1.455, 1.536, 17.142], [2.832, 0.236, 18.032], [6.3, 2.887, 16.463], [4.088, 0.237, 22.157], [5.456, 0.241, 23.631], [0.254, 5.491, 21.676], [8.225, 1.988, 21.868], [5.456, 7.24, 23.633], [5.253, 8.998, 19.353], [0.253, 8.99, 21.674], [9.588, 5.878, 13.874], [8.838, 1.945, 17.587], [6.753, 5.485, 23.26], [5.503, 8.99, 21.675], [5.226, 5.656, 17.709], [2.142, 5.574, 16.461], [7.899, 3.735, 23.682], [5.361, 1.904, 19.504], [0.244, 0.405, 15.89], [0.887, 3.76, 14.65], [4.136, 0.209, 20.025], [1.053, 7.356, 18.529], [9.271, 9.693, 15.057], [7.566, 7.327, 14.857], [6.137, 1.376, 14.677], [3.585, 3.511, 14.364], [10.233, 5.265, 11.601], [7.881, 10.279, 17.197], [4.078, 3.937, 16.505], [7.89, 1.072, 11.881], [4.996, 1.548, 11.074], [3.988, 10.428, 15.045], [0.055, 1.914, 19.174], [2.092, 1.536, 13.737], [5.8, 5.336, 15.12], [1.818, 3.76, 12.275]]}, "structure_after_r2SCAN": {"cell_angstrom": [10.5, 10.5, 29.0], "elements": "O Si Si O O Si Si O O Si O O Si O O O O O Si O O O O O O O O O Si O O Si O O O Si Si O O O Si O O O Si O O Si O O Si Si Si O Si O O O O Si O O Si Si Si O Si Si O O O O O O Hf O Hf Hf O O O O Hf Hf O Hf O O O O O O Hf Hf O O Hf Hf O O Hf O O Hf Hf O O O O Hf Hf O O Hf O O Hf O O O O O Hf O O Hf O Hf O Hf O O O O Hf O O O Hf O O O O Hf Hg O O O O O Hg O La La La O Hg Hg La O O O", "tags": "011101000001011010001111010101010000000011110111101000111001010111011001112211222121221112221211221122122221111211211122121212111222221211221121111111111111111111", "positions_angstrom": [[0.079, 10.281, 7.669], [8.489, 2.062, 10.667], [6.86, 5.697, 10.917], [0.951, 3.609, 9.844], [1.404, 2.57, 7.465], [7.173, 3.421, 9.071], [5.028, 10.358, 7.033], [2.867, 2.865, 5.355], [10.083, 4.404, 7.688], [9.795, 4.608, 6.077], [2.537, 8.238, 8.437], [8.69, 3.523, 9.722], [1.362, 2.436, 5.843], [8.844, 8.411, 12.17], [4.594, 9.895, 11.261], [9.0, 10.304, 5.51], [7.951, 6.812, 10.374], [5.268, 10.115, 8.612], [1.043, 3.939, 8.265], [8.203, 4.44, 5.726], [9.077, 9.087, 9.414], [5.481, 6.231, 11.582], [1.575, 1.381, 11.135], [1.11, 8.821, 10.355], [4.459, 1.349, 6.729], [10.381, 0.547, 13.103], [0.972, 0.906, 5.453], [4.96, 7.811, 9.666], [0.024, 10.211, 6.031], [3.522, 3.034, 10.252], [4.045, 9.175, 6.5], [9.028, 1.469, 13.007], [6.815, 3.069, 7.509], [0.403, 8.743, 5.51], [2.076, 5.134, 7.87], [9.358, 0.05, 8.721], [3.682, 5.298, 8.092], [0.218, 3.483, 5.316], [10.279, 6.094, 5.627], [7.656, 1.917, 5.39], [4.253, 6.749, 10.642], [2.084, 9.68, 12.599], [0.756, 7.473, 12.681], [8.215, 1.715, 14.35], [0.621, 7.326, 6.25], [3.775, 5.552, 9.686], [7.617, 4.962, 12.153], [5.414, 9.303, 10.005], [6.905, 9.254, 10.566], [2.228, 7.192, 6.04], [1.763, 8.298, 11.757], [4.264, 2.882, 6.201], [7.805, 0.562, 6.255], [8.265, 0.832, 7.8], [1.406, 0.63, 12.557], [6.871, 2.122, 10.029], [6.479, 4.789, 9.609], [6.435, 10.212, 6.251], [4.238, 3.925, 7.458], [2.276, 3.194, 13.709], [4.31, 6.599, 7.338], [0.906, 6.373, 10.011], [3.308, 7.849, 7.048], [2.032, 2.91, 10.829], [1.141, 7.703, 9.132], [9.586, 1.101, 9.905], [7.058, 3.302, 5.938], [8.259, 8.428, 10.674], [3.117, 7.408, 11.566], [5.545, 3.432, 5.321], [0.199, 7.421, 7.835], [9.384, 2.77, 12.013], [9.532, 7.411, 19.78], [3.872, 8.9, 17.87], [4.103, 3.746, 21.892], [0.221, 3.749, 23.367], [0.38, 8.969, 19.401], [2.574, 7.568, 16.503], [5.518, 5.501, 21.409], [2.988, 5.496, 21.604], [2.662, 0.245, 23.415], [10.546, 5.066, 17.585], [6.766, 1.995, 22.993], [9.385, 5.589, 19.006], [8.24, 5.497, 21.604], [6.767, 8.995, 22.993], [6.497, 0.354, 18.747], [4.859, 7.182, 19.788], [9.488, 10.058, 18.198], [7.912, 7.245, 23.416], [5.472, 3.749, 23.364], [5.515, 1.999, 21.407], [0.418, 5.293, 15.645], [1.518, 8.994, 22.994], [7.588, 5.63, 18.18], [9.388, 3.817, 19.812], [1.517, 5.495, 22.995], [4.104, 7.246, 21.894], [1.563, 10.587, 19.287], [8.93, 4.444, 15.651], [1.517, 1.995, 22.992], [0.221, 0.249, 23.366], [2.398, 9.618, 15.852], [9.354, 3.746, 21.892], [9.353, 7.248, 21.893], [0.22, 7.251, 23.369], [0.266, 2.0, 21.409], [6.552, 3.42, 18.707], [6.557, 8.439, 17.534], [6.053, 6.938, 16.3], [5.644, 5.31, 19.292], [2.99, 8.995, 21.604], [4.013, 1.844, 17.743], [7.799, 5.199, 14.219], [7.912, 0.245, 23.415], [0.644, 7.324, 15.448], [9.687, 7.882, 13.987], [4.333, 3.825, 19.762], [2.662, 7.243, 23.417], [2.989, 1.998, 21.603], [4.463, 7.664, 15.509], [8.239, 8.997, 21.604], [7.531, 3.572, 16.938], [2.663, 3.745, 23.418], [9.39, 0.09, 19.645], [9.353, 0.247, 21.891], [1.501, 1.366, 16.895], [2.89, 0.181, 17.852], [6.258, 2.364, 16.173], [4.102, 0.247, 21.892], [5.47, 0.25, 23.365], [0.268, 5.501, 21.41], [8.239, 1.997, 21.603], [5.47, 7.249, 23.368], [5.397, 9.038, 19.138], [0.267, 8.999, 21.408], [9.714, 5.804, 13.761], [8.804, 2.161, 17.307], [6.768, 5.495, 22.994], [5.518, 8.999, 21.41], [4.917, 5.771, 17.502], [2.391, 5.581, 16.247], [7.913, 3.745, 23.417], [5.334, 1.933, 19.269], [0.257, 0.043, 15.951], [1.137, 3.696, 14.699], [4.189, 0.183, 19.747], [1.42, 7.976, 18.1], [9.233, 9.434, 15.22], [7.675, 7.094, 14.818], [6.229, 0.746, 13.805], [3.759, 3.544, 14.111], [10.205, 5.232, 11.462], [7.552, 10.71, 16.659], [4.09, 3.827, 16.299], [7.976, 0.911, 11.878], [4.39, 1.366, 10.811], [4.068, 10.039, 14.609], [0.077, 2.044, 18.821], [2.225, 1.545, 13.614], [6.248, 4.967, 15.468], [1.813, 3.772, 12.214]]}, "run_times": ["melt and quench of 2 cells with the learned potential PET-MAD, 64 runs (162 atoms): 2,483 to 5,645 s each on 4 vCPUs (AMD EPYC, Intel Xeon).", "r²SCAN relaxation, 117 runs (162 atoms): 129 to 1,489 s each on 16 vCPUs (AMD EPYC, Intel Xeon).", "HSE06 single point, 3 runs (162 atoms): 426 to 849 s each on 16 vCPUs (AMD EPYC, Intel Xeon)."]}